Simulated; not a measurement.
{"formula": "Li2FeBr4", "space_group": "Cmmm", "property": "orbital make-up of the electronic states", "method": {"name": "r²SCAN+U (U = 2.5 eV on Fe), with Löwdin's projections of the states", "program": "our DFT code", "known_error": "In our tests on eleven compounds of Cr to Ni, VASP's U, which acts on other orbitals than our DFT code's, gave the d states 1 to 9 points more of the valence edge, in one made the lowest empty state another band's, and moved the d states' centre up by up to 0.4 eV and the anion's p down by up to 0.6 in the five where those were compared, while another choice of orbitals often changes a share by 10 to 60% of itself."}, "notes": ["Our DFT code projects the states on free atoms' orbitals, made orthogonal by Löwdin's method, and our own script averages over energy, so counts and shares are approximate.", "A shell's centre is the mean energy of the middle 80% of its filled states, over all its element's atoms, and its marks are the means around their 10% and 90% points. Its count includes its share of the bonds, so a formally empty shell has one too.", "Energies are from the valence-band top, and states are counted down to −12 eV, or −17 for Br 4p. A shell may have gaps between its marks, so its centre is a mean and needn't be a level. Weight in a distant band can pull a mark far out, and the centre too.", "The U lowers the filled states of the shell that it acts on and raises the empty ones, so these figures depend on its size.", "The shares of the highest filled and the lowest empty state are means over any states that are degenerate with them. Those within 0.3 eV can differ, since a flatter band nearby can outweigh that state.", "The rest of the states lies in shells that aren't named, such as most elements' outer s, or in no orbital, as between the atoms. Most metals' empty p shells aren't projected on, so their neighbours' counts and shares take in part of that weight.", "These states are calculated without spin–orbit coupling, which would split Br 4p.", "The remaining notes are on the crystal's structure and ground state.", "In our tests on five chlorides and bromides, the gap in r²SCAN with a U was up to 1.5 eV too narrow.", "r²SCAN+U can choose the wrong magnetic order, or give one to a crystal that really has none."], "caution": "The crystal's structure or ground state is in some doubt; see the notes after the results.", "structure": {"cell": {"a": 7.832, "b": 10.814, "c": 3.877}, "sites": [["Li", "4e", 0.25, 0.25, 0], ["Fe", "2c", 0.5, 0, 0.5], ["Br", "4g", 0.2649, 0, 0], ["Br", "4j", 0, 0.2579, 0.5]], "relaxed_in": "r²SCAN+U (U = 2.5 eV on Fe)", "starting_structure": "a calculated one from the Materials Project"}, "values": {"filled_shells": {"Fe 3d": {"electrons_per_atom": 6.2, "centre_eV": -3.42, "lower_mark_eV": -4.9, "upper_mark_eV": -0.2}, "Br 4p": {"electrons_per_atom": 5.6, "centre_eV": -2.0, "lower_mark_eV": -3.6, "upper_mark_eV": -0.7}}, "shares_within_0.3_eV_of_the_valence_band_top_percent": {"Fe 3d": 63, "Br 4p": 36, "the rest": 1}, "shares_within_0.3_eV_of_the_conduction_band_bottom_percent": {"Fe 3d": 90, "Br 4p": 7, "the rest": 3}, "shares_of_the_highest_filled_state_percent": {"Fe 3d": 83, "Br 4p": 17, "the rest": 1}, "shares_of_the_lowest_empty_state_percent": {"Fe 3d": 82, "Br 4p": 13, "the rest": 5}}, "ground_state": {"method": "r²SCAN+U", "program": "our DFT code", "energy_above_hull_meV_per_atom": 2, "magnetic_order": "antiferromagnetic"}, "notes_on_the_results": {"notes": ["The remaining notes are on the crystal's structure and ground state.", "The electrons with a U may settle in several states, and this is the lowest that a search found in this cell."]}, "run_times": {"this_property": ["Our DFT code, r²SCAN+U single point with density of states (14 atoms, 84 k-points, 490-point k-mesh for the density of states, spin-polarised): 16 s on 16 vCPUs (AMD EPYC)."]}}